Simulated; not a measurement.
{"formula": "YHfCo2Zn", "space_group": "Imm2", "property": "magnetic moments under pressure", "method": {"name": "r²SCAN, from cells of slightly less and more volume with the shape and atoms relaxed, at 0 K", "program": "dft", "known_error": "In our tests of r²SCAN on three strongly magnetic metals, the net moment's fall with pressure was within 12% of the measured one in two of them, but three times too small in YFe₂, and in 29 crystals whose d ln m/d ln V was 1 or more, another meta-GGA found no magnetic order in half, and typically differed by a factor of two in the rest."}, "notes": ["The values leave out spin–orbit coupling.", "The remaining notes are on the crystal's structure and ground state.", "r²SCAN puts the magnetic metals Cr, Fe and Co too low in energy beside many of their compounds, so one that has been made can seem unstable, most of all where that element is among its competing phases.", "r²SCAN can give a metal moments that are too large, or that the real one lacks, and can choose the wrong order."], "structure": {"cell": {"a": 4.126, "b": 5.275, "c": 7.694}, "sites": [["Y", "2a", 0, 0, 0], ["Hf", "2a", 0, 0, 0.42], ["Co", "4d", 0, 0.2873, 0.7109], ["Zn", "2b", 0, 0.5, 0.2036]], "relaxed_in": "r²SCAN", "starting_structure": "a calculated one from the Open Quantum Materials Database"}, "values": {"log_moment_slope_with_log_volume": 2.86, "hydrostatic_bulk_modulus_GPa": 116}, "ground_state": {"method": "r²SCAN", "program": "dft", "energy_above_hull_meV_per_atom": 158, "magnetic_order": "antiferromagnetic"}, "notes_on_the_results": {"notes": ["With 2% less and more volume (steps of 0.02 in ln V), and the shape and atoms relaxed, in the same magnetic order, the pressure changes by +2.44 and −2.22 GPa, which is a bulk modulus of 116 GPa. Each 1% of volume changes a by 0.29%, b by 0.36% and c by 0.35%.", "The integral of the spin density's size, which is 0.52 μB per atom, changes by −5.55% when squeezed and by +5.89% when stretched, so d ln m/d ln V is 2.86."]}, "run_times": {"this_property": ["r²SCAN relaxation in a fixed cell, 6 runs (10 atoms, 504 k-points, spin-polarised): from 19 s (3 steps) to 78 s (4 steps) on 16 vCPUs, summing to 5.4 min."]}}